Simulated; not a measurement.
{"subject": "Segregation of Pd to the coincidence interface of Mo(110) with bcc Ta(110)", "series": ["Guests at the coincidence interface of Mo(110) with bcc Ta(110), in which the guest changes", "Pd at the interfaces of Mo (bcc), in which the other material or the faces that meet changes"], "method": "Plane-wave PAW r²SCAN, at a cutoff of 450 eV, with no spin–orbit coupling, zero-point energy or entropy. The periodic cell has 87 sites and one guest for every 0.63 nm² of the interface, 8.2 Å from its images. Its size is fixed, and its second interface, whose atoms are held, is 13.6 Å away across the Mo. The learned potential PET-MAD proposed forms at the interface from 40 starts. r²SCAN relaxed 8 of those forms, mostly the likeliest to be lowest. The perfect crystal, in a cell of 128 sites, was searched likewise. The starts had the guest both on sites and in holes, and an atom that it replaces goes to the perfect crystal. The interface has more symmetry than the whole cell, so some of the forms that were relaxed may be near copies. Only the lowest of any that match is listed. A guest beside a vacancy wasn't tried, and a large one may lie lower there. Nor was it tried on the sites of the Ta or inside that, where it may lie lower. Relaxations ran to 0.015 eV/Å, looser than the program's default, on 6 k-points with a Gaussian smearing of 0.25 eV. Each energy is a single point on 38 k-points, at a smearing of 0.15 eV, with a search for lower electronic states, extrapolated to no smearing. In those the program solves a few k-points and interpolates to the rest, which isn't its default, and the search's trials take a coarser mesh. The other cells' meshes are about as dense. The other methods are such single points on r²SCAN's lowest structures, scaled to their own volume of Mo: PBEsol (360 eV, lengths × 0.9932) and RPBE (360 eV, lengths × 1.008). Neighbours are an element's atoms up to 1.25 times as far as its nearest. A segregation energy is a form's energy less that of the guest's lowest form in the perfect crystal, so a negative one means that the interface binds it. Whether the guest would dissolve or precipitate isn't tested.", "known_errors": "In our tests on 6 cases at interfaces, twice the area moved the lowest segregation energy by 0.04 eV on average (8% of the mean size, and at most 0.11 eV), and the change in the work of separation by 0.07 eV on average (8% of the mean size, and at most 0.18 eV). Harder searches on other potentials found a form over 0.05 eV lower, in the bulk or at the interface, in none of 20 random cases, and on the faces in 4 of 20. None of those tests had a compound wire or SiO2. ", "lab_check": "Too few measurements could be compared to pass or fail our segregation energies at interfaces. Against the only one, a loosely measured enthalpy at Al's interface with Al₂O₃, r²SCAN bound the guest too weakly, by 57% of the measured size.", "clean_interface": {"method": "r²SCAN", "surface_cells_of_wire_and_partner": [9, 8], "angle_between_their_shortest_lattice_vectors_deg": 19.5, "wire_strain_percent": 0, "partner_principal_strains_percent": [1.1, 1.1], "wire_thickness_A": 13.6, "partner_thickness_A": 9.3, "wire_atoms_in_a_full_layer": 9, "wire_atoms_added_at_the_interface": 1, "wires_outer_layers": [{"atoms": 1, "spacing_from_the_partners_first_layer_A": 0.08}, {"atoms": 9, "spacing_from_the_partners_first_layer_A": 2.32}], "pairs_across_the_interface": {"Mo-Ta": {"shortest_A": 2.66, "within_3.89_A": {"pairs_per_nm2": 64.9, "mean_A": 3.0}}}, "work_of_separation_J_m2": 5.29, "parted_face": "The faces keep the interface's own arrangement or number of atoms, so they aren't both perfect.", "work_of_adhesion_against_a_perfect_face_J_m2": 5.01, "work_of_parting_one_layer_within_the_wire_J_m2": 6.02, "found_by": "learned potentials' searches over translations and the number of the wire's atoms, with the lowest forms relaxed in r²SCAN. The orientation and termination were chosen, and the interface was kept sharp."}, "doubts": ["Some of these results are doubtful; see the notes after them."], "in_the_perfect_crystal": [{"form": "in place of Mo", "r²SCAN": {"site_without_the_guest": {"neighbours": "14 Mo at a mean 2.91 Å", "Voronoi_volume_A3": 15.6}, "guest_to_neighbours_A": {"Mo": [2.78, 2.78, 2.78, 2.78, 2.78, 2.78, 2.78, 2.78, 3.1, 3.1, 3.1, 3.1, 3.1, 3.11]}, "guest_Voronoi_volume_A3": 16.1, "largest_move_of_the_host_A": 0.05, "guest_Bader_charge_e": -0.88}}], "at_the_interface": [{"form": "in place of Mo, 1.0 Å from the plane, towards the Ta (the roomiest site)", "r²SCAN": {"site_without_the_guest": {"neighbours": "4 Mo at a mean 2.96 Å and 7 Ta at a mean 2.81 Å", "Voronoi_volume_A3": 16.6}, "guest_to_neighbours_A": {"Ta": [2.67, 2.68, 2.68, 2.78, 2.78, 2.85, 3.25], "Mo": [2.72, 2.8, 3.14, 3.14]}, "guest_Voronoi_volume_A3": 16.7, "largest_move_of_the_host_A": 0.08, "guest_Bader_charge_e": -1.27, "segregation_energy_eV": -1.14}}, {"form": "in place of Mo, 1.3 Å from the plane", "r²SCAN": {"site_without_the_guest": {"neighbours": "11 Mo at a mean 2.88 Å and 3 Ta at a mean 3.05 Å", "Voronoi_volume_A3": 15.9}, "guest_to_neighbours_A": {"Mo": [2.73, 2.73, 2.77, 2.78, 2.82, 2.82, 2.83, 3.12, 3.14, 3.16, 3.17], "Ta": [2.83, 3.03, 3.04]}, "guest_Voronoi_volume_A3": 16.2, "largest_move_of_the_host_A": 0.07, "guest_Bader_charge_e": -0.93, "segregation_energy_eV": -0.12}}, {"form": "in place of Mo, 1.3 Å from the plane", "r²SCAN": {"site_without_the_guest": {"neighbours": "10 Mo at a mean 2.89 Å and 4 Ta at a mean 3.02 Å", "Voronoi_volume_A3": 16.0}, "guest_to_neighbours_A": {"Mo": [2.74, 2.74, 2.77, 2.77, 2.87, 2.87, 3.13, 3.13, 3.19, 3.23], "Ta": [2.81, 2.81, 2.98, 3.11]}, "guest_Voronoi_volume_A3": 16.4, "largest_move_of_the_host_A": 0.09, "guest_Bader_charge_e": -0.97, "segregation_energy_eV": -0.11}}, {"form": "in place of Mo, 1.3 Å from the plane", "r²SCAN": {"site_without_the_guest": {"neighbours": "11 Mo at a mean 2.92 Å and 3 Ta at a mean 2.94 Å", "Voronoi_volume_A3": 15.8}, "guest_to_neighbours_A": {"Ta": [2.74, 2.8, 3.23], "Mo": [2.75, 2.76, 2.76, 2.77, 2.8, 2.82, 3.08, 3.12, 3.13, 3.13, 3.15]}, "guest_Voronoi_volume_A3": 16.2, "largest_move_of_the_host_A": 0.12, "guest_Bader_charge_e": -0.95, "segregation_energy_eV": 0.0}}, {"form": "in place of Mo, 3.5 Å from the plane (the tightest site)", "r²SCAN": {"site_without_the_guest": {"neighbours": "14 Mo at a mean 2.90 Å", "Voronoi_volume_A3": 15.5}, "guest_to_neighbours_A": {"Mo": [2.76, 2.76, 2.76, 2.76, 2.77, 2.77, 2.77, 2.77, 3.08, 3.1, 3.1, 3.11, 3.13, 3.13]}, "guest_Voronoi_volume_A3": 15.9, "largest_move_of_the_host_A": 0.05, "guest_Bader_charge_e": -0.86, "segregation_energy_eV": 0.25}}], "lowest_form": {"segregation_energy_eV": {"r²SCAN": -1.14, "PBEsol": -1.06, "RPBE": -1.04}, "agreement": "The methods agree on the sign. In r²SCAN, PBEsol and RPBE the interface binds the guest. They span 0.10 eV, or 9% of the largest."}, "cohesion": {"method": "The cell is parted between its two materials by 13 Å of vacuum, with a dipole correction, and relaxed. The change in the work of separation is the guest's energy on the faces less that in its lowest form at the interface (Rice and Wang's measure), so a positive one strengthens it and a negative one embrittles it. This is ideal brittle parting, with no plasticity, and it matters only as far as the guest gathers there. r²SCAN relaxed 2 of the potential's forms on the faces. The two materials stay joined at the cell's second interface.", "lab_check": "This sort missed its lab check, of the sign of a guest's effect on adhesion. With the guest in the lowest form that counted on either face, r²SCAN (in some cases r²SCAN+rVV10) had the right sign in 12 of 13 cases where it lowers a measured adhesion, and in 6 of 11 where it raises one (3 of 11 before we found values on oxides' faces unsound, and stopped counting them). With the guest kept on the wire's face those were 9 of 13 and 9 of 11. Most of the measurements are loose, and a bare face can be far more reactive than a real one.", "doubts": ["Some of these results are doubtful; see the notes after them."], "with_the_guest_on_the_face_of_the_wire": {"form": "in place of Mo, 0.2 Å beyond the outermost plane of the face of Mo, which is only of adatoms", "r²SCAN": {"site_without_the_guest": {"neighbours": "4 Mo at a mean 2.58 Å"}, "guest_to_neighbours_A": {"Mo": [2.55, 2.55, 2.92, 2.92]}, "largest_move_of_the_host_A": 0.08, "guest_Bader_charge_e": -0.56, "change_in_work_function_eV": 0.34, "segregation_energy_eV": -2.42}, "change_in_work_of_separation_eV_per_guest": {"r²SCAN": -1.28, "PBEsol": -1.24, "RPBE": -1.36}, "at_this_coverage": {"r²SCAN": {"J_m2": -0.32, "percent_of_the_clean_work": -6.1}}, "agreement": "The methods agree on the sign. In r²SCAN, PBEsol and RPBE it lowers the work of this parting, which isn't the easiest. They span 0.12 eV, or 9% of the largest."}, "with_the_guest_on_the_face_of_the_other_material": {"form": "1.9 Å beyond the outermost plane of the face of Ta, with one Mo site left empty on the other face", "r²SCAN": {"site_without_the_guest": {"neighbours": "4 Mo at a mean 2.58 Å"}, "guest_to_neighbours_A": {"Ta": [2.57, 2.57, 2.94, 2.94]}, "largest_move_of_the_host_A": 0.12, "guest_Bader_charge_e": -0.82, "change_in_work_function_eV": -0.35, "segregation_energy_eV": -3.11}, "change_in_work_of_separation_eV_per_guest": {"r²SCAN": -1.97, "PBEsol": -1.83, "RPBE": -1.99}, "at_this_coverage": {"r²SCAN": {"J_m2": -0.5, "percent_of_the_clean_work": -9.4}}, "agreement": "The methods agree on the sign. In r²SCAN, PBEsol and RPBE it lowers the work of separation of the interface. They span 0.16 eV, or 8% of the largest."}, "notes_on_the_results": {"doubts": ["The site that is left empty held a loosely bound atom. The value with the guest on the Ta includes that gain, while those of guests that leave no site empty don't."]}}, "structure": {"about": "The lowest form at the interface, relaxed in r²SCAN, in Å, from the guest outwards. The interface is normal to z.", "cell": [[8.186, 0.0, 0.0], [-2.729, 7.718, 0.0], [-0.627, 1.257, 22.919]], "atoms": "Pd 0.00 0.00 0.00; Ta 0.51 0.69 2.53; Ta -0.82 2.55 0.10; Ta 2.67 0.07 0.11; Mo -0.86 -1.22 -2.27; Ta -2.77 0.21 0.10; Ta 1.12 -2.55 0.10; Mo 0.97 1.38 -2.24; Ta -1.65 -2.33 0.05; Mo -1.76 1.37 -2.21; Mo 1.88 -1.20 -2.21; Ta 1.88 2.65 0.15; Ta -2.24 -0.50 2.63; Ta 0.27 -2.31 2.63; Ta -2.27 2.47 2.61; Ta 3.10 -1.33 2.62; Mo 0.08 -3.77 -2.21; Mo -3.58 -1.19 -2.21; Ta 0.33 3.54 2.55; Ta 3.26 1.50 2.55; Mo 0.06 0.09 -4.44; Ta 3.81 -2.48 0.12; Ta -3.61 2.77 0.11; Ta -2.40 -3.38 2.53; Mo -2.66 -3.76 -2.21; Ta -0.94 -1.35 4.84; Ta -0.92 1.54 4.85; Mo -2.67 0.09 -4.43; Mo 0.98 -2.49 -4.43; Ta 1.80 -0.38 4.85; Mo -4.51 1.38 -2.21; Mo 2.81 -3.79 -2.21; Mo -0.84 2.66 -4.43; Mo 2.79 0.09 -4.43; Mo -1.76 -2.49 -4.44; Mo 1.89 2.67 -4.45; Ta 1.78 2.50 4.85; Ta -3.65 0.57 4.88; Ta 1.74 -3.29 4.87; Mo -3.57 2.66 -4.42; Mo 3.70 -2.48 -4.42; Mo -0.85 -1.20 -6.66; Mo 0.97 1.38 -6.65; Ta 4.47 -2.33 4.87; Ta -3.70 3.45 4.86; Mo 1.88 -1.19 -6.66; Mo -1.76 1.38 -6.66; Ta 0.54 0.48 7.14; Ta -2.23 -0.30 7.16; Ta 0.33 -2.41 7.16; Mo -3.57 -1.19 -6.66; Mo 0.06 -3.77 -6.66; Ta 0.36 3.36 7.16; Ta 3.14 -1.36 7.15; Ta -2.32 2.50 7.19; Ta 3.20 1.64 7.16; Mo -2.66 -3.77 -6.66; Mo -4.48 1.38 -6.66; Mo 2.79 -3.77 -6.66; Ta -2.45 -3.20 7.14; Mo 0.06 0.10 -8.89; Mo -2.66 0.09 -8.89; Mo 0.97 -2.48 -8.89; Mo -0.84 2.66 -8.88; Mo 2.79 0.10 -8.89; Mo -1.75 -2.48 -8.89; Mo 1.88 2.66 -8.90; Mo -0.64 1.40 9.52; Mo 0.33 -1.16 9.59; Mo 2.10 1.34 9.59; Mo -3.57 2.66 -8.89; Mo 3.70 -2.48 -8.90; Mo -2.37 -1.29 9.59; Mo -3.32 1.31 9.56; Mo 3.07 -1.22 9.74; Mo -1.45 3.95 9.56; Mo 1.32 3.93 9.59; Mo -4.13 3.86 9.52; Mo -0.86 -1.19 -11.10; Mo 0.96 1.39 -11.10; Mo 1.84 -1.16 -11.12; Mo -1.75 1.38 -11.13; Mo -3.57 -1.20 -11.11; Mo 0.08 -3.77 -11.11; Mo -2.63 -3.79 -11.12; Mo -4.47 1.37 -11.10; Mo 2.79 -3.77 -11.10"}, "notes_on_the_results": {"doubts": ["One added Mo atom has entered the first layer of Ta, so this interface isn't quite sharp, and further mixing wasn't tried."]}, "run_times": ["relaxations with the learned potential PET-MAD, which propose the guest's sites, 3 runs (87 to 128 atoms): 83 to 129 s each on 16 vCPUs (AMD EPYC, Intel Xeon).", "r²SCAN relaxation, 18 runs (87 to 129 atoms): 177 to 2,384 s each on 8 vCPUs (AMD EPYC, AMD EPYC 9755, Intel Xeon).", "r²SCAN single point, with a search for lower electronic states, in the DFT code, 2 runs (128 atoms): 340 to 612 s each on 16 vCPUs (AMD EPYC, Intel Xeon).", "PBEsol stresses of the perfect crystal, for its lattice, in the DFT code (1 atoms): 5 s on 16 vCPUs (AMD EPYC).", "PBEsol single point, with a search for lower electronic states, in the DFT code (128 atoms): 266 s on 16 vCPUs (Intel Xeon).", "PBEsol single point, with a search for lower electronic states, in the DFT code (128 atoms): 25 s on one H200.", "RPBE stresses of the perfect crystal, for its lattice, in the DFT code (1 atoms): 4 s on 16 vCPUs (AMD EPYC).", "RPBE single point, with a search for lower electronic states, in the DFT code (128 atoms): 172 s on 16 vCPUs (AMD EPYC).", "RPBE single point, with a search for lower electronic states, in the DFT code (128 atoms): 15 s on one H200.", "r²SCAN single point, with a search for lower electronic states, in the DFT code, 8 runs (87 atoms): 863 to 1,458 s each on 8 vCPUs (AMD EPYC, Intel Xeon).", "PBEsol single point, with a search for lower electronic states, in the DFT code, 5 runs (87 atoms): 597 to 1,450 s each on 8 vCPUs (Intel Xeon).", "RPBE single point, with a search for lower electronic states, in the DFT code, 5 runs (87 atoms): 444 to 1,885 s each on 8 vCPUs (AMD EPYC, Intel Xeon).", "r²SCAN single point, with a search for lower electronic states, in the DFT code, in which at least one calculation stopped for want of memory, 3 runs (87 atoms): 139 to 2,020 s each on 8 vCPUs (AMD EPYC, Intel Xeon).", "r²SCAN single point, with a search for lower electronic states, in the DFT code (87 atoms): 54 s on one H200.", "r²SCAN single point, with a search for lower electronic states, in the DFT code, 2 runs (87 atoms): 56 to 69 s each on one H100."]}